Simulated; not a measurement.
{"formula": "RbNdCr2O8", "space_group": "P-3m1", "property": "effective masses", "method": {"name": "r²SCAN without spin–orbit coupling or phonons, as the bare bands' conductivity masses, averaged over each edge's carriers at 300 K", "program": "Our DFT code and BoltzTraP2 26.3.1"}, "notes": ["A carrier's mass is the harmonic mean over directions.", "The distance to the next band is the least at one k-point, among the states within 0.1 eV of the edge.", "Real 4f levels, which are left out, can lie within the gap, and then take the place of a band edge.", "The remaining notes are on the crystal's structure and ground state.", "Nd is calculated as trivalent, with its 4f electrons held in the core, so their moment and levels are left out. Its PAW file is pslibrary's, regenerated with an added f projector that was set by agreement with VASP.", "The gap in r²SCAN is usually too narrow, but the 4f levels that are left out, above all Pr's and Tb's, can really lie inside a wide gap, and make the real one narrower still."], "caution": "Some of these results are doubtful; see the notes after them.", "structure": {"cell": {"a": 5.82, "c": 7.93}, "sites": [["Rb", "1a", 0, 0, 0], ["Nd", "1b", 0, 0, 0.5], ["Cr", "2d", "1/3", "2/3", 0.2411], ["O", "2d", "1/3", "2/3", 0.0401], ["O", "6i", 0.1785, 0.8215, 0.3102]], "relaxed_in": "r²SCAN", "starting_structure": "a calculated one from the Alexandria database"}, "values": {"electron_mass_mₑ": 2.2, "electron_masses_by_direction_mₑ": {"in the ab plane": 1.6, "along c": 7.6}, "electron_density_of_states_mass_mₑ": 3.6, "effective_density_of_conduction_states_at_300_K_per_cm3": 1.7e+20, "conduction_bottom_at": "Γ", "distance_to_the_next_conduction_band_eV": 0.0, "hole_mass_mₑ": 4.3, "hole_masses_by_direction_mₑ": {"in the ab plane": 3.0, "along c": 27}, "hole_density_of_states_mass_mₑ": 6.6, "effective_density_of_valence_states_at_300_K_per_cm3": 4.3e+20, "valence_top_at": "Γ", "distance_to_the_next_valence_band_eV": 0.02}, "ground_state": {"method": "r²SCAN", "program": "our DFT code", "energy_above_hull_meV_per_atom": 8, "magnetic_order_without_4f_moments": "none"}, "notes_on_the_results": {"notes": ["Two bands meet at the conduction bottom, to within 5 meV."], "on_the_method": {"known_error": "We have no test on bands as narrow as its holes', whose masses depend strongly on the functional, and whose real carriers often hop as small polarons."}}, "run_times": {"this_property": ["Our DFT code, r²SCAN single point with band energies, 2 runs (12 atoms, 48 k-points): 7 s (bands at 1 k-point) and 13 s (bands at 38 k-points) on 4 vCPUs (Intel Xeon).", "Our DFT code, r²SCAN single point with band energies, 4 runs (12 atoms, 48 k-points): from 11 s (bands at 212 k-points) to 14 s (bands at 320 k-points) on 16 vCPUs (Intel Xeon), summing to 49 s.", "BoltzTraP2, band interpolation and Boltzmann transport (12 atoms, 10 bands, 448 irreducible k-points): 7 s on 4 vCPUs (Intel Xeon).", "Together these used 15 vCPU-minutes."]}}